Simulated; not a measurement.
{"kind": "a ferroelectric domain wall in a random alloy", "material": "Al₀.₉₁₇Y₀.₀₈₃N", "phase": "wurtzite (P6₃mc), whose non-polar parent has flat hexagonal layers. That phase is assumed, and needn't be the stable one, nor switch in practice", "condition": "on its own relaxed lattice", "wall": "180° wall on (21-30), an IDB* with a kink every 2½ cells, whose step moves those kinks", "method": "Plane-wave PAW DFT at 0 K, with no applied field and no zero-point energy, in the DFT code, whose builds are named with the runs below. The main method is r²SCAN+rVV10, on whose forces the structures were relaxed. The periodic cell has 216 sites and two walls, and is 28 Å long. It holds one random arrangement (number 3), with the guests spread evenly over the planes, and its lattice is the single domain's, relaxed in the host's shape. The wall's energy is the mean of four walls, from two cells in which the domains have changed places, so that the alloy's local preference for either domain cancels. One wall was then put at four places, 1.0 Å apart, which climbing elastic bands join. The learned potential PET-MAD proposed starts and steps. It relaxed 6 shaken copies of each single domain, 11 of each place of the wall and several starting paths for each band, and DFT tried the lowest. A copy of a single domain in which a row had reversed wasn't counted, though in a rich alloy one can be lower. The values in r²SCAN, PBEsol, LDA and HSE06 are single points on the main method's structures, stretched as each one's lattice of the pure host is, which tend to agree better than separate relaxations would. In a rich alloy the pure host's stretch leaves the other methods under stress. The DFT code's energies are on a shifted 2×2×1 k-mesh, at a cutoff of 540 eV (510 in HSE06). Its search for lower electronic states was on for each of those points, which were closed shells, without spin. Each step reverses only two columns, so its barrier goes by the few cations in those, and no mean is given.", "numerical_checks": "One arrangement in a small cell is only a sample. Along one series of AlScN the wall's energy strayed from a smooth trend by up to about 20%. Barriers hold only for the cell that is named, since in AlN eight lone defects' effects on one changed by 100% of their mean size, on average, in a cell of twice the area.", "series": ["The 180° wall on (21-30), an IDB* with a kink every 2½ cells, whose step moves those kinks, in AlN alloyed with Y, in arrangement 3, changing the share of its Al that is replaced", "The 180° wall on (21-30), an IDB* with a kink every 2½ cells, whose step moves those kinks, in AlN with about 8% of its Al replaced, in arrangement 3, changing the guests"], "lab_check": "No measured barrier or binding energy was found, nor any directly measured wall energy, so those are unchecked. The main method met five of six marks on walls' structure and gap, which were set beforehand. At GaN's (10-10) wall one domain's Ga layers lie 7.5 pm along c from the other's N layers, against a measured 8 ± 1 (7% less), and the wall expands by 4.7 pm, against 0 ± 4, which is the miss (1.7% of the planes' spacing; Labat et al., doi:10.1021/acsnano.5b03857). That plane is lower than (11-20), as is seen. The gap there is unchanged within 0.4%, where luminescence suggests a fall of 0.55% (arXiv:1607.04036). That met its mark only barely, so small changes of a gap shouldn't be trusted. In GaN with 31% Sc, the steps between facing columns are 2% larger for the metals, and 15% smaller for N, than those imaged in a film that its authors modelled at that share (arXiv:2312.08645).", "wall_energy_mJ_per_m2": {"r²SCAN+rVV10": 220, "r²SCAN": 209, "PBEsol": 215, "LDA": 226, "HSE06": 209}, "agreement": "The methods agree on the sign of the wall's energy, and span 8% of the largest value.", "frame": "The wall lies in the xy plane, with the domain A above it and B below, and a step moves it upwards, so that B grows. From the non-polar parent, A's cations are shifted against its anions towards +x, and B's towards −x, and at a 90° wall both towards +z as well. A row is a line of atoms along x.", "steps": [{"band": 1, "cations_in_the_rows_that_reverse": {"Al": 4}, "barrier_upwards_and_downwards_eV": {"r²SCAN+rVV10": [0.981, 1.053], "r²SCAN": [0.986, 1.047], "PBEsol": [0.895, 0.969], "LDA": [0.927, 1.01], "HSE06": [0.969, 1.039]}}, {"band": 2, "cations_in_the_rows_that_reverse": {"Al": 4}, "barrier_upwards_and_downwards_eV": {"r²SCAN+rVV10": [1.047, 0.981], "r²SCAN": [1.049, 0.992], "PBEsol": [0.96, 0.892], "LDA": [0.995, 0.921], "HSE06": [1.036, 0.969]}}, {"band": 3, "cations_in_the_rows_that_reverse": {"Y": 1, "Al": 3}, "barrier_upwards_and_downwards_eV": {"r²SCAN+rVV10": [0.851, 0.75], "r²SCAN": [0.856, 0.756], "PBEsol": [0.771, 0.672], "LDA": [0.8, 0.696], "HSE06": [0.842, 0.74]}}], "in_r²SCAN+rVV10": {"lattice_Å": {"a": 3.165, "c": 5.023}, "shift_between_the_domains_as_a_share_of_the_pure_host's": 0.987, "wall's_area_in_the_cell_Å2": 84.1, "pure_host's_wall_energy_mJ_per_m2": 292, "bonds_and_charges": {"about": "An ion's neighbours are the counter-ions within 1.27 times the mean of its three shortest bonds.", "in_a_single_domain": {"Y": {"ions_by_number_of_neighbours": {"4": 7, "5": 2}, "shortest_mean_longest_bond_Å": [2.152, 2.213, 2.708], "least_and_most_Bader_charge": [1.96, 1.99]}, "N": {"least_and_most_Bader_charge": [-2.5, -2.22]}, "Al": {"ions_by_number_of_neighbours": {"4": 99}, "shortest_mean_longest_bond_Å": [1.833, 1.902, 2.003], "least_and_most_Bader_charge": [2.49, 2.5]}}, "within_2.9_Å_of_the_walls": {"Y": {"ions_by_number_of_neighbours": {"4": 2, "5": 2}, "shortest_mean_longest_bond_Å": [2.142, 2.254, 2.759], "least_and_most_Bader_charge": [1.96, 2.0]}, "N": {"least_and_most_Bader_charge": [-2.5, -2.34]}, "Al": {"ions_by_number_of_neighbours": {"4": 44}, "shortest_mean_longest_bond_Å": [1.826, 1.897, 2.063], "least_and_most_Bader_charge": [2.49, 2.5]}}}}, "gap_on_the_k-mesh,_which_misses_Γ,_in_a_single_domain_and_with_the_walls_eV": {"r²SCAN+rVV10": [4.68, 4.2], "HSE06": [5.52, 5.07]}, "structure_in_r²SCAN+rVV10": {"about": "The atoms within 2.9 Å of the plane where the domains were joined, in Å.", "cell": [[10.046, 0.0, 0.0], [0.0, 8.375, 0.0], [-0.029, 2.946, 28.046]], "atoms": ["Al -0.396 2.404 -2.727", "Al 4.607 2.463 -2.860", "N 7.766 2.481 -2.533", "Al 2.106 4.245 -2.501", "N 0.206 4.170 -2.477", "Al 7.123 4.222 -2.375", "N 5.223 4.208 -2.420", "Al -0.431 7.787 -1.828", "N 2.839 7.453 -1.846", "Al 4.686 7.679 -1.782", "N 7.681 7.790 -1.770", "Y 2.351 1.152 -1.457", "N 0.082 1.175 -1.401", "Al 7.106 1.199 -1.378", "N 5.055 1.186 -1.446", "Al -0.417 4.808 -0.814", "N 2.689 4.722 -0.755", "Al 4.606 4.802 -0.723", "N 7.705 4.864 -0.719", "Al 2.130 6.473 -0.448", "N 0.232 6.519 -0.644", "Al 7.129 6.591 -0.384", "N 5.233 6.559 -0.359", "Al 0.228 1.915 0.354", "N 2.129 1.884 0.552", "Al 5.224 1.833 0.389", "N 7.107 1.845 0.379", "Al 2.750 3.589 0.753", "N -0.348 3.654 0.683", "Al 7.771 3.593 0.698", "N 4.670 3.583 0.735", "Y 0.009 7.212 1.415", "N 2.316 7.187 1.351", "Al 5.262 7.197 1.432", "N 7.295 7.221 1.440", "Al 2.772 0.624 1.736", "N -0.498 0.927 1.708", "Al 7.710 0.714 1.737", "N 4.692 0.610 1.757", "Al 0.234 4.121 2.432", "N 2.144 4.222 2.399", "Al 5.252 4.176 2.421", "N 7.137 4.162 2.394", "Al 2.773 5.948 2.723", "Al 7.714 5.908 2.814", "N 4.702 5.981 2.786"]}, "run_times": ["r²SCAN+rVV10 relaxation of the unit cell, with starts or steps proposed by the learned potential PET-MAD, and its Berry phases (4 atoms): 26 s on 8 vCPUs (AMD EPYC).", "r²SCAN+rVV10 relaxations and elastic bands of a clean wall in the DFT code, with starts or steps proposed by the learned potential PET-MAD (108 atoms): 710 s on 8 vCPUs (AMD EPYC).", "r²SCAN+rVV10 single points, with a search for lower electronic states (108 atoms): 142 s on 8 vCPUs (AMD EPYC).", "r²SCAN+rVV10 relaxations of the alloy's two single domains, in the DFT code, with starts or steps proposed by the learned potential PET-MAD (216 atoms): 490 s on 16 vCPUs (Intel Xeon).", "r²SCAN+rVV10 relaxations of the alloy with the wall at one place, in the DFT code, with starts or steps proposed by the learned potential PET-MAD, 5 runs (216 atoms): 148 to 278 s each on 16 vCPUs (AMD EPYC, Intel Xeon).", "r²SCAN+rVV10 elastic bands of one step of the wall, in the DFT code, with starts or steps proposed by the learned potential PET-MAD, 3 runs (216 atoms): 806 to 1,000 s each on 16 vCPUs (AMD EPYC, Intel Xeon).", "r²SCAN+rVV10 single points, with a search for lower electronic states (216 atoms): 2,926 s on 16 vCPUs (Intel Xeon).", "r²SCAN relaxation of the unit cell, with starts or steps proposed by the learned potential PET-MAD, and its Berry phases (4 atoms): 22 s on 8 vCPUs (AMD EPYC).", "r²SCAN single points, with a search for lower electronic states (216 atoms): 1,043 s on 16 vCPUs (AMD EPYC).", "PBEsol relaxation of the unit cell, with starts or steps proposed by the learned potential PET-MAD, and its Berry phases (4 atoms): 20 s on 8 vCPUs (AMD EPYC).", "PBEsol single points, with a search for lower electronic states (216 atoms): 756 s on 16 vCPUs (Intel Xeon).", "LDA relaxation of the unit cell, with starts or steps proposed by the learned potential PET-MAD, and its Berry phases (4 atoms): 17 s on 8 vCPUs (AMD EPYC).", "LDA single points, with a search for lower electronic states (216 atoms): 227 s on 16 vCPUs (Intel Xeon).", "HSE06 relaxation of the unit cell, with starts or steps proposed by the learned potential PET-MAD (4 atoms): 19 s on 8 vCPUs (AMD EPYC).", "HSE06 single points, with a search for lower electronic states (216 atoms): 6,001 s on 16 vCPUs (Intel Xeon)."]}